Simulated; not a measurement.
{"formula": "NaOH", "space_group": "Cmcm", "property": "phonon spectrum", "method": {"name": "harmonic phonons by finite displacements in r²SCAN+rVV10", "program": "Our DFT code for the forces and phonopy 4.13 for the interpolation, with our own scripts for the force constants and sums", "known_error": "In our tests of r²SCAN, 11 of 136 crystals with a measured structure had an imaginary mode, and in 7 crystals whose lowest mode was at 20i to 73i cm⁻¹, VASP's lay within 9 cm⁻¹ of it."}, "notes": ["The force constants are from frozen waves at 19 distinct wavevectors, on a superlattice that is at least 13 Å across.", "The LO–TO splitting is from Born charges and ε∞ found by perturbation theory in our DFT code with r²SCAN.", "The optical frequencies at Γ are without the shift of the longitudinal modes.", "The zone's boundary is listed only where a wave doubles the cell.", "The dispersion's lines are in the reciprocal axes of the conventional cell, and run from Γ up to the wave that doubles the primitive cell. A point with * is interpolated, which is least sure for the lowest branches, and can make a real mode imaginary. At ζ = 0 the longitudinal modes have their shift for that direction.", "A negative frequency is an imaginary one.", "Wavevectors q are in the reciprocal axes of the conventional cell. After ≡ comes the shortest equivalent one.", "The remaining notes are on the crystal's structure and ground state.", "A real form can lie above another if it is made at high pressure or temperature. DFT can also misrank two forms, as r²SCAN puts rutile above anatase, and hcp Co above bcc.", "The gap in r²SCAN+rVV10 is typically 20 to 30% too narrow, by our tests."], "caution": "Some of these results are doubtful; see the notes after them.", "values": {"has_imaginary_modes": true, "most_imaginary_frequency_cm-1": -329, "most_imaginary_at": "q = (1/2, 1/2, 0)", "highest_frequency_cm-1": 3793, "optical_frequencies_at_gamma_cm-1": [-327, 52, 117, 229, 236, 250, 260, 261, 281, 301, 315, 574, 835, 3781, 3790], "highest_longitudinal_frequency_at_gamma_cm-1": 3793, "frequencies_at_zone_boundary_cm-1": {"q = (1/2, 1/2, 0)": [-329, 121, 152, 180, 182, 193, 202, 215, 231, 271, 299, 312, 315, 348, 724, 821, 3780, 3785], "q = (1, 0, 0) ≡ (0, 1, 0)": [-317, -38, 63, 89, 106, 112, 200, 230, 252, 258, 269, 285, 303, 404, 584, 827, 3782, 3792], "q = (1/2, 1/2, 1/2)": [136, 136, 162, 162, 240, 240, 246, 246, 292, 292, 298, 298, 544, 544, 622, 622, 3780, 3780], "q = (1, 0, 1/2) ≡ (0, 1, 1/2)": [144, 144, 173, 173, 188, 188, 218, 218, 280, 280, 321, 321, 437, 437, 674, 674, 3781, 3781], "q = (0, 0, 1/2)": [152, 152, 175, 175, 182, 182, 228, 228, 278, 278, 326, 326, 440, 440, 648, 648, 3782, 3782]}, "dispersion_cm-1": {"(ζ, 0, 0)": {"ζ = 0": [-327, 0, 0, 0, 52, 117, 229, 236, 260, 261, 281, 301, 315, 381, 635, 835, 3781, 3790], "ζ = 1/4*": [-323, 64, 97, 142, 154, 190, 204, 240, 241, 244, 289, 301, 318, 372, 680, 830, 3781, 3788], "ζ = 1/2": [-328, 129, 142, 179, 182, 193, 202, 212, 235, 275, 295, 309, 322, 345, 724, 822, 3781, 3786], "ζ = 3/4*": [-321, 84, 112, 139, 153, 201, 206, 235, 248, 250, 261, 286, 339, 348, 686, 824, 3782, 3788], "ζ = 1": [-317, -38, 63, 89, 106, 112, 200, 230, 252, 258, 269, 285, 303, 404, 584, 827, 3782, 3792]}, "(0, ζ, 0)": {"ζ = 0": [-327, 0, 0, 0, 52, 117, 229, 236, 250, 260, 261, 301, 315, 402, 574, 835, 3781, 3793], "ζ = 1/4*": [-326, -23, 22, 32, 64, 117, 226, 236, 252, 257, 263, 299, 313, 402, 576, 833, 3781, 3793], "ζ = 1/2": [-323, -31, 43, 61, 82, 115, 218, 234, 254, 255, 266, 294, 309, 403, 580, 830, 3781, 3792], "ζ = 3/4*": [-319, -36, 58, 82, 98, 113, 206, 231, 253, 257, 268, 288, 304, 404, 583, 828, 3782, 3792], "ζ = 1": [-317, -38, 63, 89, 106, 112, 200, 230, 252, 258, 269, 285, 303, 404, 584, 827, 3782, 3792]}, "(0, 0, ζ)": {"ζ = 0": [0, 0, 0, 52, 74, 117, 229, 236, 250, 260, 281, 301, 315, 452, 574, 835, 3781, 3790], "ζ = 1/8*": [39, 50, 71, 81, 146, 148, 234, 245, 246, 256, 289, 306, 312, 455, 564, 823, 3781, 3789], "ζ = 1/4": [78, 98, 105, 148, 190, 199, 230, 232, 259, 275, 300, 324, 334, 478, 536, 789, 3781, 3785], "ζ = 3/8*": [116, 141, 143, 173, 206, 211, 213, 223, 273, 279, 307, 342, 383, 493, 551, 731, 3781, 3783], "ζ = 1/2": [152, 152, 175, 175, 182, 182, 228, 228, 278, 278, 326, 326, 440, 440, 648, 648, 3782, 3782]}}, "density_of_states": {"bin_width_cm-1": 200, "percent_of_modes": [25, 45, 7, 7, 2, 0, 0, 0, 0, 0, 0, 0, 0, 0, 0, 0, 0, 0, 11], "percent_imaginary": 2.2}, "mean_frequency_cm-1": null, "zero_point_energy_meV_per_atom": null, "vibrational_entropy_J_per_K_mol_atoms": null, "isochoric_heat_capacity_J_per_K_mol_atoms": null}, "structure": {"cell": {"a": 3.368, "b": 10.839, "c": 3.357}, "sites": [["Na", "4c", 0, 0.1597, 0.25], ["O", "4c", 0, 0.3697, 0.25], ["H", "4c", 0, 0.4585, 0.25]], "relaxed_in": "r²SCAN+rVV10", "starting_structure": "a calculated one from the Materials Project"}, "ground_state": {"method": "r²SCAN+rVV10", "program": "our DFT code", "energy_above_hull_meV_per_atom": 12, "magnetic_order": "none"}, "notes_on_the_results": {"notes": ["There are imaginary modes at 7 of the 19 wavevectors that were calculated. The lowest calculated mode is 329i cm⁻¹ at q = (1/2, 1/2, 0). It has 87% of its kinetic energy on H and 13% on O, and moves the atoms mostly along c. H moves furthest. So the crystal would distort at 0 K, unless zero-point motion prevents it. Heat can make such a structure stable, which harmonic phonons can't show.", "The sums over the modes don't count as values, since they need every mode to be real. With every imaginary mode, which is 2.2% of all, taken as a real one of the same size, the sums over the zone give a mean frequency of 684 cm⁻¹, a zero-point energy of 127.3 meV per atom, and at 298 K an entropy of 19.9 and a heat capacity of 18.3 J/(K·mol of atoms). The lowest gap in the spectrum runs from 835 to 3780 cm⁻¹.", "The remaining notes are on the crystal's structure and ground state.", "The crystal lies 12 meV per atom above another structure of this formula, one from the Materials Project in space group Pbcm."]}, "run_times": {"this_property": ["Our DFT code, r²SCAN+rVV10 single point, 27 runs: from 4 s (6 atoms, 192 k-points) to 11 s (12 atoms, 96 k-points) on 4 vCPUs (AMD EPYC), summing to 3.6 min.", "Our DFT code, r²SCAN+rVV10 single point, 70 runs: from 4 s (24 atoms, 48 k-points) to 18 s (48 atoms, 24 k-points) on 16 vCPUs, summing to 11 min.", "Our DFT code, r²SCAN DFPT permittivity and Born charges with their ground state (6 atoms, 189 k-points, further k-points of its own for the field's response): 6 s on 4 vCPUs (AMD EPYC).", "phonopy, phonon spectrum and thermal properties from given force constants (6 atoms): 3 s on 4 vCPUs (Intel Xeon).", "phonopy, phonon density of states from given force constants (6 atoms): 3 s on 4 vCPUs (Intel Xeon).", "phonopy, phonon dispersion from given force constants (6 atoms): 2 s on 4 vCPUs (Intel Xeon).", "Together these used 3.1 vCPU-hours."]}}